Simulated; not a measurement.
{"formula": "Bi4MnSe7", "space_group": "Cm", "property": "altermagnetism and spin splitting", "method": {"name": "r²SCAN+rVV10", "program": "dft", "known_error": "Its classing of a given order agreed with a second analysis for all 137 antiferromagnets in our tests, so it is as sure as the calculated order and structure."}, "notes": ["These values belong to the calculated collinear order, which may well not be the real one, and another order would have others.", "The values leave out spin–orbit coupling.", "The remaining notes are on the crystal's structure and ground state.", "A non-collinear magnetic order, of which none was calculated, may be lower.", "The ground state's band edges weren't searched for again with spin–orbit coupling, so its gap with that may be too wide. The ground state's two gaps alone don't show whether spin–orbit coupling has inverted the bands.", "Without spin–orbit coupling, the gap in r²SCAN+rVV10 of a compound of Pb, Bi or Po can be far wider than the real one, as it is in PbTe and Bi₂Te₃.", "With spin–orbit coupling a gap in r²SCAN+rVV10 is usually too narrow, unless the bands are inverted, so it needn't be nearer the real one than the gap without.", "r²SCAN+rVV10 can choose the wrong magnetic order, or give one to a crystal that really has none."], "caution": "The crystal's structure or ground state is in some doubt; see the notes after the results.", "structure": {"cell": {"a": 13.452, "b": 4.096, "c": 12.434, "beta": 105.13}, "sites": [["Bi", "2a", 0, 0, 0], ["Bi", "2a", 0.1441, 0, 0.4313], ["Bi", "2a", 0.309, 0, 0.1499], ["Bi", "2a", 0.6507, 0, 0.7406], ["Mn", "2a", 0.8886, 0, 0.5664], ["Se", "2a", 0.0147, 0, 0.7658], ["Se", "2a", 0.281, 0, 0.6393], ["Se", "2a", 0.3438, 0, 0.9397], ["Se", "2a", 0.5187, 0, 0.5261], ["Se", "2a", 0.662, 0, 0.0285], ["Se", "2a", 0.7653, 0, 0.3679], ["Se", "2a", 0.9653, 0, 0.2151]], "relaxed_in": "r²SCAN+rVV10", "starting_structure": "a calculated one from the Alexandria database"}, "values": {"is_altermagnet": false, "largest_spin_moment_within_a_sphere_μB": 4.34}, "ground_state": {"method": "r²SCAN+rVV10", "program": "dft", "energy_above_hull_meV_per_atom": 21, "magnetic_order": "antiferromagnetic"}, "notes_on_the_results": {"notes": ["In the calculated order, spins are opposed in all of the Mn–Mn pairs at 4.10 Å. The real crystal's pattern can be another.", "It isn't an altermagnet, since a translation takes one spin's atoms to the other's, which makes the two spins' bands the same at every k-point. None of the orders that were searched is one.", "The remaining notes are on the crystal's structure and ground state.", "Another structure of this formula, one built by analogy with a form of Bi₄MnS₇, in space group C2/m, lies 10 meV per atom below the crystal."]}}